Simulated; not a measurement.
{"material": "amorphous B₆₈Ge₁₆Si₁₆ oxide", "nominal_atomic_percent": {"B": 25.56, "Ge": 6.02, "O": 62.41, "Si": 6.02}, "how_its_cells_were_made": "The learned potential PET-MAD-S 1.6 cooled 6 melts of about 100 atoms (starting temperature 3100 to 4000 K) at 85 to 110 K/ps, with its pressure corrected to DFT's, to 45% of their starting temperature, and then to 300 K in a few ps. VASP, in r²SCAN+rVV10 without spin, then relaxed each glass's atoms and volume at 0 K. Springs kept the hot anions from pairing. So fast a quench leaves more disorder than a real glass has, and the composition may really crystallise or unmix.", "cell": "Number 1 of 6. One cell's values scatter about the glass's.", "atoms_in_the_cell": {"B": 26, "Ge": 6, "O": 63, "Si": 6}, "structure": {"method": "A learned potential's quench, last relaxed in r²SCAN+rVV10 by our DFT code.", "cubic_cell_side_angstrom": 11.008, "positions_angstrom": {"B": [[5.63, 10.96, 0.62], [8.04, 5.18, 2.6], [3.77, 6.34, 6.56], [6.7, 3.67, 6.42], [0.21, 2.92, 9.16], [8.87, 7.66, 6.53], [10.42, 5.27, 3.11], [1.81, 1.18, 9.72], [3.62, 3.26, 2.28], [6.35, 10.89, 9.21], [10.41, 9.94, 4.57], [8.44, 9.63, 2.88], [0.96, 7.19, 2.88], [6.44, 0.47, 5.39], [5.71, 2.43, 8.55], [7.42, 5.92, 9.62], [6.77, 6.5, 1.03], [9.66, 4.76, 9.7], [2.15, 6.73, 8.39], [10.6, 8.9, 7.7], [0.63, 6.1, 10.12], [8.83, 5.15, 6.5], [2.25, 7.74, 10.51], [9.96, 9.9, 9.8], [5.72, 6.83, 7.78], [1.46, 10.46, 7.88]], "Ge": [[9.78, 0.37, 1.01], [4.28, 2.31, 10.82], [0.66, 9.12, 0.91], [1.99, 10.39, 5.22], [2.23, 2.51, 4.5], [3.54, 7.83, 4.18]], "O": [[6.95, 5.93, 2.26], [10.14, 10.96, 5.44], [9.48, 9.45, 3.74], [1.97, 0.8, 4.2], [6.9, 10.01, 8.34], [8.54, 5.3, 9.13], [6.19, 10.45, 10.49], [9.18, 5.86, 2.99], [0.75, 3.14, 7.92], [8.07, 8.75, 6.36], [10.16, 7.85, 6.94], [3.11, 1.23, 10.08], [1.43, 6.74, 0.01], [0.52, 6.01, 3.38], [7.32, 8.9, 3.07], [5.65, 8.05, 7.16], [10.48, 5.53, 10.51], [4.91, 8.01, 3.17], [0.92, 9.21, 7.64], [6.61, 6.59, 8.78], [6.21, 7.73, 0.92], [5.68, 1.21, 4.54], [5.28, 1.27, 0.76], [1.34, 0.04, 9.1], [10.17, 4.84, 6.48], [0.89, 2.15, 10.05], [2.27, 8.92, 0.2], [2.05, 0.09, 6.84], [2.4, 3.18, 2.89], [6.21, 3.74, 5.14], [2.55, 6.56, 7.11], [5.98, 10.28, 5.85], [3.33, 9.31, 5.1], [6.0, 2.99, 7.36], [0.97, 3.33, 5.33], [3.73, 2.78, 5.35], [0.14, 7.95, 2.08], [10.57, 8.91, 10.55], [10.0, 3.48, 9.45], [7.91, 4.17, 6.7], [9.19, 1.84, 3.89], [3.95, 6.49, 5.22], [0.37, 10.77, 1.46], [4.8, 3.15, 2.96], [5.97, 1.11, 8.76], [8.5, 10.51, 1.83], [9.83, 2.25, 6.46], [3.62, 3.47, 0.91], [2.82, 7.56, 9.27], [4.81, 5.9, 7.38], [0.65, 9.41, 4.62], [8.37, 6.42, 6.29], [7.22, 5.8, 10.96], [2.25, 7.59, 3.05], [9.5, 0.07, 10.32], [1.01, 6.08, 8.8], [5.06, 3.18, 9.51], [10.56, 3.92, 2.96], [7.67, 0.91, 5.82], [8.01, 3.81, 2.52], [5.42, 10.15, 1.68], [9.61, 2.06, 1.32], [9.75, 9.63, 8.48]], "Si": [[5.95, 8.71, 2.2], [6.66, 9.28, 6.93], [10.94, 3.41, 6.55], [5.12, 2.73, 4.5], [9.34, 2.89, 2.68], [9.17, 1.25, 5.39]]}}, "density": {"method": "The volume that VASP's r²SCAN+rVV10 gave after the learned potential's quench.", "known_error": "It was 4% from the measured density (root mean square) in 45 oxide glasses and dense films.", "g_per_cm3": 2.36}, "thermal_conductivity": {"method": "Calculated by the harmonic theory of Allen and Feldman, in r²SCAN+rVV10 without spin, by our plane-wave PAW DFT code. That relaxed the cell's atoms again at its volume, to 0.003 eV/Å, and found its force constants by perturbation theory, at 500 eV and Γ. They were interpolated to 4×4×4 wavevectors, with the long-ranged forces of the Born charges. A mode's diffusivity sums its couplings to the others by the heat flux, and we gave that sum's delta function a Gaussian's standard deviation of 1.9 meV, which is four spacings of the lower half of the modes. The modes have Bose–Einstein statistics, and the structure is frozen at every temperature. Anharmonicity, the long free paths of sound waves, any electrons' heat and a film's interfaces are left out.", "known_error": "It usually reads low, and it failed its check on films. For about 55 bulk oxide glasses at room temperature, it gave a median 0.8 of the measured value, and 0.65 to 1.1 for eight in ten. About a quarter of those were measured as diffusivities, which we multiplied by our own heat capacities. For 19 oxide and nitride films the median was 0.8 too, but that range was 0.5 to 1.6, and it predicted the changes between one laboratory's films no better than assuming none. In–Zn and In–Ga–Zn oxides read 0.45 to 0.75, and no oxide of Hf or Zr could be checked. Other temperatures are nearly unchecked, and the cold values can be much lower still, as Si₃N₄'s was at 100 K.", "cautions": ["Some of these results are doubtful; see the notes after them."], "at_300_k_w_per_m_k": 0.506, "along_x_y_and_z_at_300_k_w_per_m_k": [0.509, 0.511, 0.497], "by_temperature_w_per_m_k": {"100 K": 0.286, "150 K": 0.362, "200 K": 0.419, "250 K": 0.466, "300 K": 0.506, "400 K": 0.573, "500 K": 0.625, "600 K": 0.665}, "notes_on_the_results": {"cautions": ["In this cell, some interpolated modes away from Γ are imaginary, and are left out."]}}, "dielectric_response": {"method": "Perturbation theory in r²SCAN+rVV10 by our DFT code, on a shifted 2×2×2 mesh, with the ions' part from the harmonic modes at Γ. One soft mode can dominate that part in a cell.", "known_error": "These weren't themselves checked against measurements. In 356 oxide cells both constants were a median 2% above those of a method in VASP, whose static constant erred by about 25% against measured oxides. That one was 1.6 to 1.8 times too high for five of nine films with much La or Zr, and only 0.4 to 0.6 of the four highest measured constants, those of Nb₂O₅, SrTa₂O₆, LaLuO₃ and a bismuth borate.", "electronic_dielectric_constant": 2.27, "static_dielectric_constant": 3.87, "mean_born_charges_e": {"B": 2.25, "Ge": 3.19, "O": -1.55, "Si": 3.31}}, "run_times": ["r²SCAN+rVV10 relaxation, perturbation theory with a field and Allen–Feldman sums in our DFT code (101 atoms): 412 s on 16 vCPUs (AMD EPYC)."]}